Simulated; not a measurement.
{"formula": "Y5SnSe4", "space_group": "I4/m", "property": "electric field gradients and quadrupole couplings", "method": {"name": "r²SCAN+rVV10", "program": "dft", "known_error": "In our tests on 74 crystals, 83 quadrupole couplings of various elements lay typically 10% from the measured ones, and within 25% four times in five, though small ones can be far off."}, "notes": ["The gradients are for atoms at rest. Vzz is the tensor's principal value of largest size. A site's number counts its element's sites in the structure's order.", "Spin–orbit coupling is left out, which can move the gradients at and beside Sn. In our tests it moved some heavy elements' by next to nothing, and Bi's in Bi₂Se₃ by over half."], "caution": "Some of these results are doubtful; see the notes after them.", "structure": {"cell": {"a": 9.241, "c": 5.849}, "sites": [["Y", "2a", 0, 0, 0], ["Y", "8h", 0.1962, 0.3991, 0], ["Sn", "2b", 0, 0, 0.5], ["Se", "8h", 0.1017, 0.6987, 0]], "relaxed_in": "r²SCAN+rVV10", "starting_structure": "a calculated one from the Alexandria database"}, "values": {"sites": {"Y1": {"Vzz_1e21_V_per_m2": -8.87, "asymmetry": 0.0}, "Y2": {"Vzz_1e21_V_per_m2": -4.42, "asymmetry": 0.17}, "Sn": {"Vzz_1e21_V_per_m2": 2.08, "asymmetry": 0.0}, "Se": {"Vzz_1e21_V_per_m2": -1.39, "asymmetry": 0.44, "Vzz_axis": "at right angles to c"}}}, "ground_state": {"method": "r²SCAN+rVV10", "program": "dft", "energy_above_hull_meV_per_atom": 2, "magnetic_order": "none"}, "notes_on_the_results": {"notes": ["By Löwdin's projections, Se's p orbital along the axis of Vzz holds 1.57 electrons, and the two across it 1.56 each on average. These counts move charge from anions to cations, so they compare only between sites with like neighbours, and to about 0.03 electron. In our tests an imbalance of under 0.2 electron followed the gradient poorly.", "At Y1, Y2 and Sn, a coarser mesh of k-points may change the gradient by up to a quarter, or by 0.04 × 10²¹ V/m² where it is small."]}, "run_times": {"this_property": ["r²SCAN+rVV10 single point with electric field gradients, 2 runs (10 atoms): 16 s (768 k-points) and 31 s (2,048 k-points) on 16 vCPUs (AMD EPYC).", "r²SCAN+rVV10 single point (10 atoms, 360 k-points): 15 s on 16 vCPUs (AMD EPYC).", "Together these used 17 vCPU-minutes."]}}